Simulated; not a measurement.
{"formula": "C8H6Cl2CuN2", "space_group": "C2/m", "property": "magnetic ground state among collinear orders", "method": {"name": "r²SCAN+rVV10", "program": "dft", "known_error": "On insulators without a U in our tests, it told rightly whether a magnet has a net moment or is an antiferromagnet in 124 of 135, missed measured ordered moments by 0.4 μB on average, and gave an order to 9 of 22 that really have none. Its competing phases and elements may have used one too. Put on one zero, their energies agreed within 0.13 meV per atom in nine of ten, but about one magnetic run in fifty ended in another state."}, "notes": ["The moments are spins alone, and a site's is that within a sphere whose radius is about 0.4 of its atom's shortest bond.", "A label such as Cl1 counts that element's sites, in the structure's order.", "r²SCAN binds monovalent Cu in halides too weakly against divalent Cu and the metal, by 0.3 to 0.5 eV for each Cu atom in our tests against measurement. So it makes the real CuCl, CuBr and CuI unstable, and halides with less Cu too stable.", "Without a U, the gap in r²SCAN+rVV10 of a compound with moments on an open d shell can be several times too narrow."], "caution": "Some of these results are doubtful; see the notes after them.", "structure": {"cell": {"a": 12.676, "b": 6.903, "c": 9.74, "beta": 106.98}, "sites": [["Cu", "4i", 0.0436, 0, 0.3444], ["C", "8j", 0.0241, 0.3961, 0.7785], ["C", "8j", 0.0896, 0.2974, 0.8993], ["C", "8j", 0.1097, 0.3981, 0.4388], ["C", "8j", 0.151, 0.3982, 0.0167], ["N", "8j", 0.0423, 0.2969, 0.3351], ["H", "8j", 0.0878, 0.1408, 0.9001], ["H", "8j", 0.1643, 0.3211, 0.5285], ["H", "8j", 0.1981, 0.3203, 0.1113], ["Cl", "4i", 0.1314, 0, 0.6287], ["Cl", "4i", 0.1843, 0, 0.2479]], "relaxed_in": "r²SCAN+rVV10", "starting_structure": "a measured one from the Crystallography Open Database"}, "values": {"magnetic_order": "antiferromagnetic", "kind_of_order_is_decided_in_this_method": true, "net_moment_μB_per_formula_unit": 0.0, "site_moments_μB": {"Cu": [0.59, -0.59], "N": [0.06, -0.06], "Cl1": [0.08, -0.08], "Cl2": [0.1, -0.1]}, "list_of_orders": [{"order": "the ground state's order (spins opposed in all of the Cu–Cu pairs at 3.52 Å, half at 6.26 Å and none at 6.47 Å)", "energy_meV_per_magnetic_atom": -5.6}, {"order": "spins opposed in all of the Cu–Cu pairs at 3.52 Å, half at 6.26 Å and all at 6.47 Å", "energy_meV_per_magnetic_atom": -5.5}, {"order": "spins opposed in none of the Cu–Cu pairs at 3.52 Å, half at 6.26 Å and all at 6.47 Å", "energy_meV_per_magnetic_atom": -4.1}, {"order": "spins opposed in none of the Cu–Cu pairs at 3.52 Å, half at 6.26 Å and none at 6.47 Å", "energy_meV_per_magnetic_atom": -4.1}, {"order": "parallel spins", "energy_meV_per_magnetic_atom": 0}]}, "ground_state": {"method": "r²SCAN+rVV10", "program": "dft", "energy_above_hull_meV_per_atom": 249}, "notes_on_the_results": {"notes": ["By their coarse meshes of k-points, the list's energies can be several meV off.", "Spins are opposed in all of the Cu–Cu pairs at 3.52 Å. The spins form (1 1 −1) layers 2.2 to 3.3 Å apart, two up and two down.", "This is the lowest state found from 13 collinear starts. The list's distances and energies, per Cu, are from rougher runs with fewer k-points, on the structure relaxed from parallel spins. With the two compared states relaxed and with the full k-points, this state lies 5.5 meV per Cu below parallel spins. The list leaves out further states, from −1.6 up."]}}